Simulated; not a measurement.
{"formula": "La4ZnGa3", "space_group": "I4/mmm", "property": "surface energy and work function", "of": {"face": "(0 0 1)", "termination": "half a plane of ZnGa, with 2 La at 1.90 Å beneath it as cut"}, "method": {"name": "r²SCAN on a slab", "program": "dft", "known_error": "In our r²SCAN tests, work functions were 0.2 eV too low on average and up to 0.7 (37 faces of 16 crystals), and five elements' mean surface energies within 21% of measurement; compounds' are untested."}, "notes": ["The surface stress is rough: in our test on one face of a metal, it went from 0.8 to 1.9 N/m with the mesh and the thickness.", "The cut leaves half of one plane on each side, and a face that ends in a whole plane can have very different values.", "The cut breaks 14.2 La–Ga (3.27 Å), 14.2 La–Zn (3.27 Å) and 7.1 La–La (3.81 Å) bonds per nm², for the two new faces together.", "The slab is bare and stoichiometric. A learned potential (PET-OMat) chose its cut and starting positions, from which r²SCAN relaxed it. A reconstruction may have been missed, and no other thickness was tried."], "values": {"surface_energy_J_per_m2": 1.08, "work_function_eV": 3.93, "tensile_surface_stress_averaged_over_directions_N_per_m": 0.5, "outer_atoms_move_out_from_slab_middle_A": {"Zn": -0.24, "Ga": -0.38}}, "structure": {"cell": {"a": 5.313, "c": 15.214}, "sites": [["La", "8g", 0, 0.5, 0.1251], ["Zn", "2a", 0, 0, 0], ["Ga", "2b", 0, 0, 0.5], ["Ga", "4e", 0, 0, 0.2478]], "relaxed_in": "r²SCAN", "starting_structure": "a calculated one from the Alexandria database", "slab": {"atoms": 32, "thickness_A": 15.2, "surface_cell": {"a": 5.31, "b": 10.63, "gamma": 90.0}}}, "ground_state": {"method": "r²SCAN", "program": "dft", "energy_above_hull_meV_per_atom": 50, "magnetic_order": "none"}, "notes_on_the_results": {"notes": ["Another cut of this face gives 1.18 J/m², as the mean of its two sides."]}, "run_times": {"this_property": ["The learned potential PET-OMat, first guess at the structure, which DFT may not use (8 atoms): 11 s on 4 vCPUs (AMD EPYC).", "The learned potential PET-OMat, screening and relaxations of candidate slabs, 4 runs (at most 112 atoms): from 32 s (1 face) to 5.5 min (14 faces) on 16 vCPUs (AMD EPYC), summing to 7.5 min.", "r²SCAN relaxation in a fixed cell, 5 runs (cell with vacuum): from 25 s (16 atoms, 49 k-points, 4 steps) to 6.0 min (48 atoms, 20 k-points, 11 steps) on 16 vCPUs (Intel Xeon), summing to 13 min.", "r²SCAN single point, 9 runs: from 42 s (16 atoms, 121 k-points, cell with vacuum) to 7.0 min (48 atoms, 42 k-points, cell with vacuum) on 16 vCPUs (Intel Xeon), summing to 21 min.", "r²SCAN single point (8 atoms, 1,089 k-points): 90 s on 4 vCPUs (Intel Xeon).", "Together these used 11 vCPU-hours.", "These runs were for 5 cuts of its faces together."]}}